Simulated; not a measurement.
{"fragment": "SiCl4", "formula": "SiCl4", "face": "CoSi(100)", "about": "Part of a network of reactions for the thermal atomic layer deposition of CoSi on itself. The slab was cut from the crystal at rev-vdW-DF2's lattice (a = 4.419 Å), and is 7.5 Å thick, with its lowest 50% of atoms held and Co and Si outermost. In rev-vdW-DF2 it had the lowest surface energy, by only 1 to 3%, of 29 endings of 6 low-index faces that aren't polar, each in its smallest cell, at chemical potentials midway between those of the film's equilibria with its two neighbouring solids. In rev-vdW-DF2's tests of this slab with Cl, CO and an adatom, a finer k-mesh than the energies' moved an energy of adsorption by up to 0.008 eV (0.5%), a wider cell (where the site was the same) by 0.005 eV (0.3%), and more held layers by 0.01 eV (0.7%), where the percentages are of those energies' mean size. The clean slab has no moment in rev-vdW-DF2, but r²SCAN+rVV10 has a magnetic state that is 20 meV an atom lower, which isn't used.", "method": "Plane-wave PAW DFT. rev-vdW-DF2 made the structures and vibrations, from starts that learned potentials proposed, and r²SCAN+rVV10, optB88-vdW and RPBE are single points on those structures. optB88-vdW is close kin to rev-vdW-DF2, so their agreement shows little, and RPBE has no dispersion, so it binds large fragments too weakly. A star marks what is adsorbed. Each fragment is alone in its cell on a clean face, where a film that grows is crowded and rough. Energies are electronic, with no zero-point energy unless they say so. The slab is Co48Si48, with its lowest 48 atoms held, in a cell of 1.17 nm² by 25 Å, with a dipole correction. Its k-mesh is 2×2 shifted for structures and 3×3 for energies, which are extrapolated from a Gaussian smearing of 0.2 eV. Each energy had a search for lower electronic states. rev-vdW-DF2's also tested for a magnet, and the other methods have spin only where it found one. Free molecules and solids were relaxed in rev-vdW-DF2 too, in cells and meshes of their own, and each method has one cutoff for them and the slab. Atoms count as bonded within 1.22 times the sum of their covalent radii plus 0.1 Å, and hollows of different stacking aren't told apart. Wavenumbers are with the slab held still, so by the reduced mass the stretch of a bond to one of its atoms is too low, by up to about half where that atom is much the lighter.", "search": "The learned potential PET-MAD relaxed 112 starts, which were made by bringing the free molecule down onto the face, so a form that lies behind a barrier isn't among them. It then tried 96 changes to the lowest. Another learned potential relaxed 144 more starts. DFT relaxed 5 of the proposed structures.", "known_errors": ["Against 9 binding energies of H, O and small molecules on Ru, Rh and Ir, derived from measurements, the mean absolute error was 0.33 eV (29% of the mean size) in rev-vdW-DF2, 0.49 (43%) in r²SCAN+rVV10, 0.33 (29%) in optB88-vdW and 0.29 (25%) in RPBE. In rev-vdW-DF2, all of them were too strong. RPBE's error is mostly that of NH₃ and two alkanes, which it binds too weakly or not at all. In rev-vdW-DF2, 7 differences between them of over 0.2 eV (0.61 on average) were 25% off, and 100% had the right sign. So rev-vdW-DF2 missed our pass mark (0.2 eV and 25%, with differences under 50% off and 85% right in sign). Trends between faces are barely tested. No measured case had a halogen, a precursor or a large ligand, or was on Mo or a compound.", "A random 75 early fragments were searched again, about three times as hard and from another seed. In rev-vdW-DF2 that found a state over 0.1 eV lower (3% of a mean formation energy) in 6 of them, by at most 0.8 eV. The larger ones among them had had about 50 to 65 starts on PET-MAD, where later ones have 112."], "adsorption_energy_eV": {"reaction": "SiCl4(g) → SiCl4*", "rev-vdW-DF2": -0.63, "r²SCAN+rVV10": -0.74, "optB88-vdW": -0.71, "RPBE": 0.26, "range": "1.00 eV, 171% of their mean size (0.11 eV without RPBE)", "signs": "differ, but only by RPBE's"}, "formation_energy_eV": {"reaction": "4 HCl(g) + SiH4(g) → SiCl4* + 4 H2(g)", "rev-vdW-DF2": -3.79, "r²SCAN+rVV10": -4.06, "optB88-vdW": -3.97, "RPBE": -2.49, "range": "1.57 eV, 44% of their mean size (0.27 eV without RPBE)", "signs": "agree"}, "desorption": {"about": "Whole, by detailed balance with an ideal gas, assuming that every collision sticks with no barrier, on 15 sites a nm². It may react sooner. The adsorbate's atoms vibrate harmonically on a rigid slab, with imaginary modes and those under 50 cm⁻¹ raised to that, which understates the entropy of what is loosely bound.", "°C": [200, 300, 400], "rev-vdW-DF2_zero_point_change_on_adsorbing_eV": 0.02, "free_energy_of_adsorption_at_10_Pa_eV": {"rev-vdW-DF2": [0.57, 0.81, 1.04], "r²SCAN+rVV10": [0.46, 0.7, 0.93], "optB88-vdW": [0.49, 0.73, 0.96]}, "log10_rate_constant_per_s": {"rev-vdW-DF2": [9.9, 10.9, 11.5], "r²SCAN+rVV10": [8.7, 9.9, 10.7], "optB88-vdW": [9.0, 10.1, 10.9], "range": [1.2, 1.0, 0.8]}, "unbound_at_this_structure_or_too_weakly_bound_for_a_rate_in": ["RPBE"]}, "in_rev-vdW-DF2": {"bonded": "Cl to 1 Co", "bonds_to_the_slab_Å": {"Cl5–Co(s)": [2.41]}, "own_bonds_Å": {"Cl1–Si2": 2.03, "Si2–Cl3": 2.03, "Si2–Cl4": 2.03, "Si2–Cl5": 2.08}, "bader_charge_e": -0.03, "bader_charges_e": {"Cl1": -0.71, "Si2": 2.84, "Cl3": -0.72, "Cl4": -0.72, "Cl5": -0.71}, "work_function_eV": {"clean": 4.79, "with_it": 4.37}, "d_band_centre_of_the_bonded_atoms_when_clean_eV": -1.05, "largest_move_of_a_slab_atom_Å": 0.11, "wavenumbers_cm-1": "12 23 27 54 60 80 140 158 199 207 210 380 534 589 596", "poses_and_their_eV_above_it_on_the_structures_mesh": [["Cl to 1 Co", 0.0], ["Cl to 1 Co", 0.03]], "structure_Å": "Cl1 0.00 0.00 5.51; Si2 -0.17 -0.63 3.58; Cl3 -2.12 -0.81 3.05; Cl4 0.79 -2.40 3.32; Cl5 0.72 0.82 2.39; Co(s) 0.42 0.47 0.03"}, "run_times": ["a search for a fragment's poses with the learned potential PET-MAD (101 atoms): 779 s on 16 vCPUs (AMD EPYC).", "relaxations with a learned potential, and not DFT (101 atoms): 18 s on one shared H100.", "rev-vdW-DF2 relaxation of a slab, 7 runs (96 to 101 atoms): 26 to 241 s each on 16 vCPUs (AMD EPYC).", "rev-vdW-DF2 single point on a slab, with a search for lower electronic states, 3 runs (96 to 101 atoms): 18 to 596 s each on 16 vCPUs (AMD EPYC).", "r²SCAN+rVV10 single point on a slab, with a search for lower electronic states, 2 runs (96 to 101 atoms): 173 to 205 s each on 16 vCPUs (AMD EPYC).", "optB88-vdW single point on a slab, with a search for lower electronic states, 2 runs (96 to 101 atoms): 42 to 75 s each on 16 vCPUs (AMD EPYC).", "RPBE single point on a slab, with a search for lower electronic states, 2 runs (96 to 101 atoms): 36 to 88 s each on 16 vCPUs (AMD EPYC).", "rev-vdW-DF2 force constants of an adsorbate by finite differences in the DFT code (101 atoms): 530 s on 16 vCPUs (AMD EPYC)."]}